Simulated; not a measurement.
{"formula": "Na2CdSnS4", "space_group": "I-4", "property": "relaxed structure and ground state", "method": {"name": "LAK", "program": "VASP 6.6.1", "in_general": "The crystal is relaxed with density functional theory in VASP, a plane-wave PAW code, using LAK, a meta-GGA functional, with spin. DFT starts from a learned potential's guess (PET-MAD or PET-OMat) where that lies near the starting structure, and from the starting structure too where the guess goes far. A few collinear magnetic orders are tried wherever a moment survives, and the relaxation keeps the starting symmetry unless such an order lowers it. All this is at 0 K, for perfectly ordered crystals, without zero-point energy, spin–orbit coupling, a Hubbard U or long-range dispersion forces. VASP gives the energies, forces and stresses, and our own optimiser moves the atoms and the cell, with the stress corrected for the finite cutoff."}, "caution": "Some of these results are doubtful; see the notes after them.", "values": {"volume_Å3_per_atom": 27.15, "density_g_per_cm3": 3.1, "formation_energy_eV_per_atom": -1.016, "band_gap_eV": 2.66, "least_direct_gap_eV": 2.66, "magnetic_order": "none"}, "structure": {"cell": {"a": 6.321, "c": 10.872}, "sites": [["Na", "2a", 0, 0, 0], ["Na", "2c", 0, 0.5, 0.25], ["Cd", "2b", 0, 0, 0.5], ["Sn", "2d", 0, 0.5, 0.75], ["S", "8g", 0.2168, 0.2653, 0.6283]], "relaxed_in": "LAK", "starting_structure": "a calculated one from the Materials Project", "before_relaxation": {"space_group": "C2", "cell": {"a": 9.004, "b": 10.498, "c": 6.467, "beta": 133.8}, "sites": [["Na", "2a", 0, 0, 0], ["Na", "2b", 0, 0.2537, 0.5], ["Cd", "2a", 0, 0.4873, 0], ["Sn", "2b", 0, 0.7374, 0.5], ["S", "4c", 0.2115, 0.6117, 0.4719], ["S", "4c", 0.2296, 0.8597, 0.9403]]}}, "notes_on_the_results": {"notes": ["Relaxed Na₂CdSnS₄: space group I-4, 8 atoms in the primitive cell, 27.15 Å³ per atom, 3.10 g/cm³", "The crystal began in space group C2 with 8 atoms in the primitive cell, and ended within 0.03 Å of this higher symmetry.", "Neighbours: Na1 has 4 S at 2.71 Å [NaS₄ tetrahedron, angles 105 to 118°]. Na2 has 4 S at 2.79 Å [NaS₄ tetrahedron, angles 103 to 123°]. Cd has 4 S at 2.58 Å [CdS₄ tetrahedron, angles 107 to 114°]. Sn has 4 S at 2.41 Å [SnS₄ tetrahedron, angles 107 to 114°]. S has 1 Sn at 2.41 Å, 1 Cd at 2.58 Å and 2 Na at 2.71 and 2.79 Å.", "Formation energy: −1.016 eV per atom, from bcc Na (space group Im-3m), hcp Cd (space group P6_3/mmc), grey Sn (space group Fd-3m) and orthorhombic S₈ (space group Fddd).", "Magnetism: no moments survive from a start with parallel spins.", "Band gap (LAK): 2.66 eV, direct, at Γ.", "With the PAW file Sn_sv_GW, LAK's forces can be rough on this run's grid, so the atoms' positions and the cell may be slightly off, and with them the gap and its edges' k-points."], "on_the_method": {"caveats": ["With the PAW file Sn_sv_GW, LAK's forces can be rough on this run's grid, so the atoms' positions and the cell may be slightly off, and with them the gap and its edges' k-points."]}}, "run_times": {"this_calculation": ["VASP, LAK single point (8 atoms, 3×3×3 k-mesh, spin-polarised, light settings): 3.1 min on 4 vCPUs (AMD EPYC).", "The learned potential PET-OMat, finite-difference Hessian to precondition DFT's relaxation, 3 runs (8 atoms): 10 to 11 s each on 4 vCPUs (AMD EPYC), summing to 32 s.", "VASP, LAK relaxation, 3 runs (8 atoms): from 3.2 min (3×3×3 k-mesh, 3 steps) to 6.0 min (3×3×3 k-mesh, 5 steps) on 16 vCPUs, summing to 14 min.", "VASP, LAK single point with band energies (8 atoms, 48 k-points, bands at 114 k-points): 8.6 min on 16 vCPUs (AMD EPYC).", "Together these used 6.3 vCPU-hours."]}}